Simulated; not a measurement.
{"material": "amorphous Ge₅₀Se₂₇Te₂₃", "nominal_atomic_percent": {"Ge": 50.0, "Se": 27.0, "Te": 23.0}, "how_its_cells_were_made": "A learned potential (a NEP) cooled 6 melts of about 100 atoms (starting temperature 1200 K) at 0.7 K/ps, under 0.3 GPa, and another, PET-MAD, annealed them. VASP, in r²SCAN+rVV10 without spin, then relaxed each glass's atoms and volume at 0 K. The melts were cooled under a load, which was chosen to bring six trial glasses near their measured densities. So fast a quench leaves more disorder than a real glass has, and the composition may really crystallise or unmix.", "cell": "Number 2 of 6. One cell's values scatter about the glass's.", "atoms_in_the_cell": {"Ge": 50, "Se": 27, "Te": 23}, "structure": {"method": "A learned potential's quench, last relaxed in r²SCAN+rVV10 by our DFT code.", "cubic_cell_side_angstrom": 14.101, "positions_angstrom": {"Ge": [[13.03, 1.24, 8.82], [13.11, 5.72, 8.44], [10.96, 11.62, 7.52], [12.0, 4.19, 0.44], [13.54, 12.07, 10.82], [5.62, 9.04, 7.47], [8.49, 6.14, 11.97], [2.58, 7.57, 8.25], [4.6, 12.75, 3.15], [14.08, 9.84, 7.47], [12.65, 13.47, 7.21], [3.85, 8.22, 11.57], [5.23, 6.03, 13.98], [8.69, 10.59, 6.08], [12.6, 8.01, 0.87], [1.17, 10.63, 0.7], [9.17, 13.6, 2.5], [3.11, 1.71, 7.51], [1.43, 0.4, 0.27], [5.6, 12.62, 0.8], [13.17, 3.98, 3.92], [1.83, 5.62, 1.83], [1.28, 5.43, 13.46], [5.19, 1.29, 10.49], [3.72, 10.68, 7.1], [8.85, 7.15, 1.46], [7.54, 12.08, 9.99], [11.06, 1.21, 2.07], [2.5, 8.84, 13.73], [10.75, 4.49, 4.3], [6.86, 3.74, 7.75], [8.42, 1.95, 6.7], [1.08, 5.91, 5.65], [4.35, 3.83, 0.99], [8.11, 0.47, 4.66], [8.27, 9.3, 0.11], [1.63, 12.83, 9.78], [5.27, 11.42, 5.2], [8.04, 3.73, 0.76], [13.41, 11.34, 13.27], [9.98, 5.81, 9.97], [0.44, 0.77, 4.24], [12.0, 3.46, 8.37], [6.1, 1.89, 4.09], [13.1, 1.1, 13.22], [9.74, 11.42, 13.77], [3.99, 12.01, 9.2], [12.42, 11.62, 3.78], [10.21, 3.69, 6.61], [4.61, 13.79, 12.69]], "Se": [[9.42, 2.93, 3.02], [4.89, 6.93, 8.43], [7.17, 12.69, 6.1], [1.38, 5.51, 8.79], [12.85, 6.6, 6.27], [14.07, 6.18, 3.28], [0.38, 7.68, 13.21], [11.71, 9.63, 13.2], [4.94, 0.02, 8.37], [12.11, 10.09, 5.85], [2.05, 9.14, 9.96], [4.04, 0.69, 4.37], [10.79, 2.12, 13.81], [12.43, 13.09, 0.45], [6.07, 2.21, 1.6], [3.09, 4.03, 3.02], [9.48, 11.43, 11.31], [2.29, 12.9, 12.62], [13.92, 9.51, 2.34], [7.35, 8.18, 12.22], [11.98, 7.11, 10.03], [12.34, 10.55, 9.38], [3.17, 5.74, 12.03], [7.83, 13.53, 0.48], [10.15, 6.04, 13.74], [7.01, 5.69, 1.95], [10.67, 3.56, 10.37]], "Te": [[5.23, 11.32, 11.43], [11.88, 0.3, 4.89], [9.1, 5.96, 7.48], [2.23, 8.4, 5.77], [6.42, 9.01, 4.91], [10.23, 7.06, 3.72], [3.05, 2.33, 13.39], [11.9, 0.04, 10.97], [7.85, 9.57, 8.7], [0.47, 2.94, 5.92], [3.4, 7.69, 1.85], [6.66, 4.31, 12.18], [5.92, 9.99, 1.11], [2.01, 12.46, 2.49], [1.45, 1.39, 9.76], [9.8, 11.09, 3.08], [14.02, 2.41, 2.04], [9.28, 0.3, 8.49], [0.98, 12.42, 7.0], [7.89, 1.54, 10.6], [4.35, 3.51, 9.11], [5.87, 4.18, 5.3], [13.43, 4.17, 12.27]]}}, "density": {"method": "The volume that VASP's r²SCAN+rVV10 gave after the learned potential's quench.", "known_error": "It was about 4% under the measured density in 32 chalcogenide glasses and films.", "g_per_cm3": 5.15}, "thermal_conductivity": {"method": "Calculated by the harmonic theory of Allen and Feldman, in r²SCAN+rVV10 without spin, by our plane-wave PAW DFT code. That relaxed the cell's atoms again at its volume, to 0.003 eV/Å, and found its force constants by perturbation theory, at 300 eV and Γ. They were interpolated to 4×4×4 wavevectors, with the long-ranged forces of the Born charges. A mode's diffusivity sums its couplings to the others by the heat flux, and we gave that sum's delta function a Gaussian's standard deviation of 0.37 meV, which is four spacings of the lower half of the modes. The modes have Bose–Einstein statistics, and the structure is frozen at every temperature. Anharmonicity, the long free paths of sound waves, any electrons' heat and a film's interfaces are left out.", "known_error": "It usually reads low, and it failed its check on changes. For about 35 chalcogenide glasses and films at room temperature, it gave a median of about 0.75 of the measured value, and 0.6 to 1.15 for eight in ten. Most bulk selenides read about 0.7, as did Ge₂Sb₂Te₅, the best-measured film, while one laboratory's films and two Te-rich glasses mostly read high. It followed the changes among bulk Ge–Ga–Se glasses, but among like tellurides it did worse than assuming none. Other temperatures are unchecked, and many such glasses soften or crystallise below 600 K.", "at_300_k_w_per_m_k": 0.191, "along_x_y_and_z_at_300_k_w_per_m_k": [0.201, 0.173, 0.2], "by_temperature_w_per_m_k": {"100 K": 0.172, "150 K": 0.183, "200 K": 0.188, "250 K": 0.19, "300 K": 0.191, "400 K": 0.193, "500 K": 0.193, "600 K": 0.194}}, "dielectric_response": {"method": "Perturbation theory in r²SCAN+rVV10 by our DFT code, on one shifted k-point, with the ions' part from the harmonic modes at Γ. One soft mode can dominate that part in a cell.", "known_error": "These weren't checked against measurements, and defect levels in a quenched cell's gap can inflate them. In 99 chalcogenide cells the electronic constant was a median 6% above that of a method in VASP, and the static one 9%. In this cell, the program warned that the k-points may be too few for this response.", "electronic_dielectric_constant": 17.5, "static_dielectric_constant": 33.5, "mean_born_charges_e": {"Ge": 2.08, "Se": -2.26, "Te": -1.87}}, "run_times": ["r²SCAN+rVV10 relaxation, perturbation theory with a field and Allen–Feldman sums in our DFT code (100 atoms): 898 s on 16 vCPUs (AMD EPYC)."]}